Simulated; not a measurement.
{"formula": "C14H9F5N2O2", "space_group": "P2_1", "property": "refractive index and optical absorption", "method": {"name": "r²SCAN+rVV10 by independent particles, moved to HSE06's gap, without excitons, local fields, phonons or spin–orbit coupling", "program": "dft", "known_error": "In our tests on three crystals of molecules or rare-gas atoms the refractive index was 6 to 9% too high, partly because their relaxed cells are denser than the measured ones."}, "notes": ["Local fields, which are strong in a molecule or a molecular ion, would lower the index most along its bonds, and can halve the birefringence, though they hardly changed a carbonate's.", "The onsets rest on HSE06's gap, which is too narrow in such crystals, and leave out excitons, which lower a real edge and so take back much of that error, or reverse it. In our two tests, that gap lay 0.3 and 0.4 eV above the measured edge of absorption.", "Coordinates of k are in the reciprocal axes of the conventional cell.", "The remaining notes are on the crystal's structure and ground state.", "In a crystal of molecules, the gap in r²SCAN+rVV10 was typically 35 to 45% narrower than by G₀W₀ in our tests."], "values": {"refractive_index_at_long_wavelengths": 1.74, "electronic_permittivity": 3.02, "refractive_index_at_589_nm": 1.78, "refractive_index_at_589_nm_by_polarisation": {"nearly perpendicular to the bc plane": 1.62, "along b": 1.81, "at 9° from c": 1.9}, "birefringence_at_long_wavelengths": 0.254, "birefringence_at_589_nm": 0.285, "abbe_number": 24, "onset_of_direct_absorption_at_1_per_μm_eV": 4.87, "onset_above_band_gap_eV": 0.0, "onset_of_direct_absorption_at_10_per_μm_eV": 4.96, "direct_absorption_at_589_nm_per_μm": 0, "efficiency_of_an_ideal_solar_cell_0.5_μm_thick_by_direct_absorption_percent": 0.0}, "structure": {"cell": {"a": 7.205, "b": 5.932, "c": 14.503, "beta": 92.1}, "sites": [["C", "2a", 0.0691, 0, 0.2271], ["C", "2a", 0.1061, 0.149, 0.299], ["C", "2a", 0.1141, 0.0583, 0.1384], ["C", "2a", 0.1861, 0.3593, 0.285], ["C", "2a", 0.1966, 0.2646, 0.1223], ["C", "2a", 0.2268, 0.5249, 0.3613], ["C", "2a", 0.2319, 0.4115, 0.1949], ["C", "2a", 0.2805, 0.8933, 0.8534], ["C", "2a", 0.2909, 0.892, 0.7581], ["C", "2a", 0.3355, 0.7037, 0.904], ["C", "2a", 0.357, 0.7023, 0.7126], ["C", "2a", 0.3623, 0.7129, 0.6101], ["C", "2a", 0.4011, 0.5142, 0.859], ["C", "2a", 0.4128, 0.5127, 0.7635], ["H", "2a", 0.0287, 0.974, 0.5807], ["H", "2a", 0.1271, 0.6655, 0.4745], ["H", "2a", 0.229, 0.0413, 0.8882], ["H", "2a", 0.2504, 0.0381, 0.7174], ["H", "2a", 0.3265, 0.7031, 0.9784], ["H", "2a", 0.4433, 0.3664, 0.8983], ["H", "2a", 0.4635, 0.363, 0.7297], ["H", "2a", 0.448, 0.9508, 0.4006], ["H", "2a", 0.4813, 0.5827, 0.4975], ["O", "2a", 0.2621, 0.8496, 0.5658], ["O", "2a", 0.3751, 0.6312, 0.3628], ["N", "2a", 0.0987, 0.5495, 0.4241], ["N", "2a", 0.4784, 0.5756, 0.5674], ["F", "2a", 0.0106, 0.3018, 0.7574], ["F", "2a", 0.0634, 0.0816, 0.3835], ["F", "2a", 0.0797, 0.917, 0.0688], ["F", "2a", 0.2418, 0.3191, 0.0369], ["F", "2a", 0.3079, 0.6096, 0.1746]], "relaxed_in": "r²SCAN+rVV10", "starting_structure": "a measured one from the Crystallography Open Database"}, "ground_state": {"method": "r²SCAN+rVV10", "program": "dft", "energy_above_hull_meV_per_atom": 295, "magnetic_order": "none"}, "notes_on_the_results": {"notes": ["Every transition is moved up by 0.81 eV, which makes the least direct gap 4.87 eV, as in HSE06. That is also its band gap.", "The transition across r²SCAN+rVV10's least direct gap, at the zone-boundary point k = (0, 0.5, 0), is weak: its Kane energy 2|p|²/m is 0.49 eV, as a mean over polarisations. Several states lie at each end, and the Kane energy is summed over those at one end. The first transition at that point whose mean Kane energy is 1 eV or more lies 0.13 eV higher. But absorption is strong just above that gap, so the transition across the least direct gap doesn't describe the edge.", "The polarisations' onsets lie close together: their spread, from where one reaches 1 per μm to where all do, is 0.01 eV.", "Up to 12 eV, the mean ε₂, smoothed by 0.1 eV, has peaks of 5.2 at 6.0 eV and 1.6 at 7.7 eV.", "The remaining notes are on the crystal's structure and ground state.", "Its volume ends 5% smaller than in the measured structure from which it began. The calculation leaves out thermal and zero-point expansion."]}, "run_times": {"this_property": ["HSE06 single point with band energies (64 atoms, 8 k-points, bands at 4 k-points): 38 s on 16 vCPUs (AMD EPYC).", "r²SCAN+rVV10 single point with independent-particle optics (64 atoms, 32 k-points, 16-point k-mesh for the optics, 274 bands, k·p interpolation between the k-points): 35 s on 16 vCPUs (AMD EPYC).", "r²SCAN+rVV10 single point with independent-particle optics (64 atoms, 32 k-points, 1 k-point for the optics, 96 empty bands): 42 s on 16 vCPUs (AMD EPYC).", "Together these used 31 vCPU-minutes."]}}